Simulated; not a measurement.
{"formula": "Cs2AgNbSe4", "space_group": "Fddd", "property": "large polarons", "method": {"name": "r²SCAN+rVV10, by Fröhlich's model and Feynman's solution of it, from the band masses, the Born charges and the vibrations at Γ, with the response to a field in r²SCAN", "program": "dft", "known_error": "In our tests on six simple semiconductors and halides, the electrons' coupling lay within 20% of the value that follows from measurements in five (listed by Devreese, arXiv:cond-mat/0004497) and was half of it in CuCl (whose measured phonon we took from memory), and holes, edges of d or f bands and compounds of Pb, Bi or Po weren't tested."}, "notes": ["Spin–orbit coupling is left out. Where an edge is made of the levels of Se, other than s levels, it can change that carrier's mass severalfold, and the other values change with the mass.", "Masses are in electron masses, at the polar phonons' energy from each band edge, and α is the Fröhlich coupling. The model leaves out short-range forces, which can trap a carrier whatever its α.", "Here k is in the reciprocal vectors of the cell that is given.", "The remaining notes are on the crystal's structure and ground state.", "r²SCAN+rVV10 puts Cu's and Ag's filled d levels too high, so such a compound's gap is typically 0.6 to 1.1 eV too narrow, and can close."], "caution": "Some of these results are doubtful; see the notes after them.", "values": {"electron_frohlich_coupling": null, "electron_polaron_binding_meV": null, "electron_polaron_mass_m_e": null, "hole_frohlich_coupling": null, "hole_polaron_binding_meV": null, "hole_polaron_mass_m_e": null, "mean_longitudinal_polar_phonon_meV": null}, "structure": {"origin_choice": 2, "cell": {"a": 6.097, "b": 14.423, "c": 25.071}, "sites": [["Cs", "16g", 0.125, 0.125, 0.4442], ["Ag", "8a", 0.125, 0.125, 0.125], ["Nb", "8b", 0.125, 0.125, 0.625], ["Se", "32h", 0.0965, 0.2761, 0.9316]], "relaxed_in": "r²SCAN+rVV10", "starting_structure": "a measured one from the Crystallography Open Database"}, "ground_state": {"method": "r²SCAN+rVV10", "program": "dft", "energy_above_hull_meV_per_atom": 0, "magnetic_order": "none"}, "notes_on_the_results": {"notes": ["A polar vibration is so soft that the coupling depends on small errors in the forces. The lowest polar one lies at 38 cm⁻¹, and its kinetic energy is 69% Cs, 16% Ag and 15% Se. Adding (2.5 meV)² to the square of each vibration's energy changes the coupling by more than our limit of 8%.", "ε∞ is 4.39 and ε₀ is 6.66, and 1/ε∞ − 1/ε₀, as a mean over directions, is 0.0785. The longitudinal polar modes that screen most lie between 6 and 40 meV. One mean stands for them only roughly. Of all this, only ε∞ counts as a value.", "Electrons, at Γ: the conductivity mass is 5.2, and α uses ⟨√m⟩² = 6.1. Summed over the polar modes, α is 6.87, and with a mean phonon of 12 meV the length √(ħ/2mω) is 7.1 Å. The polaron is bound by 98.1 meV, and its mass is 150. With the band's anisotropy, the coupling is taken to add to the polaron's mass as α = 7.87 would in a round band. By direction and band, the masses run from about 2.5 to 15 or more, so one mass stands for them only roughly. The polaron's binding and mass are unsure, since so strongly coupled a carrier may well trap itself and hop, which a large polaron's model doesn't describe. None of these numbers for the electrons counts as a value, since they rest on that soft vibration.", "Holes, at a point near k = (0.51, 0, 0.04): the conductivity mass is 1.8, and α uses ⟨√m⟩² = 1.8. Summed over the polar modes, α is 3.78, and with a mean phonon of 12 meV the length √(ħ/2mω) is 12.9 Å. The polaron is bound by 49.5 meV, and its mass is 8.2. With the band's anisotropy, the coupling is taken to add to the polaron's mass as α = 5.31 would in a round band. By direction and band, the masses run from about 0.68 to 6.1 or more, so one mass stands for them only roughly. None of these numbers for the holes counts as a value, since they rest on that soft vibration.", "The lowest vibration at Γ, at 17 cm⁻¹, is too near zero to tell whether the crystal would distort."]}, "run_times": {"this_property": ["r²SCAN+rVV10 finite-difference Γ-point phonons with their ground state (16 atoms, 45 k-points): 2.3 min on 16 vCPUs (AMD EPYC).", "r²SCAN DFPT permittivity and Born charges with their ground state (16 atoms, 45 k-points, further k-points of its own for the field's response): 23 s on 16 vCPUs (AMD EPYC).", "r²SCAN+rVV10 single point with band energies, 2 runs (16 atoms, 20 k-points): 26 s (bands at 56 k-points) and 40 s (bands at 197 k-points) on 16 vCPUs (AMD EPYC).", "r²SCAN+rVV10 single point with band energies (16 atoms, 20 k-points, bands at 1 k-point): 15 s on 4 vCPUs (AMD EPYC).", "Together these used 61 vCPU-minutes."]}}